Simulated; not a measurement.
{"formula": "Ba3CaS4", "space_group": "P4/mmm", "property": "band gap under pressure", "method": {"name": "r²SCAN+rVV10, from cells of slightly less and more volume with the shape and atoms relaxed, at 0 K", "program": "dft", "known_error": "In our tests of r²SCAN on nine mostly stiff crystals without moments, the gap's dE/d ln V was on average 1.0 eV from the measured one and its dE/dP 7 meV per GPa, though a soft crystal's error per GPa can be many times that."}, "notes": ["The remaining notes are on the crystal's structure and ground state.", "The gap in r²SCAN+rVV10 is typically 20 to 30% too narrow, by our tests."], "structure": {"cell": {"a": 4.431, "c": 12.433}, "sites": [["Ba", "1a", 0, 0, 0], ["Ba", "2h", 0.5, 0.5, 0.2573], ["Ca", "1b", 0, 0, 0.5], ["S", "1c", 0.5, 0.5, 0], ["S", "1d", 0.5, 0.5, 0.5], ["S", "2g", 0, 0, 0.2651]], "relaxed_in": "r²SCAN+rVV10", "starting_structure": "a calculated one from the Open Quantum Materials Database"}, "values": {"gap_slope_with_pressure_meV_per_GPa": -48.1, "gap_slope_with_log_volume_eV": 2.34, "least_direct_gap_slope_with_log_volume_eV": 2.34, "hydrostatic_bulk_modulus_GPa": 48.7}, "ground_state": {"method": "r²SCAN+rVV10", "program": "dft", "energy_above_hull_meV_per_atom": 70, "band_gap_eV": 2.4, "magnetic_order": "none"}, "notes_on_the_results": {"notes": ["With 2% less and more volume (steps of 0.02 in ln V), and the shape and atoms relaxed, the pressure changes by +1.02 and −0.93 GPa, which is a bulk modulus of 48.7 GPa. Each 1% of volume changes a by 0.33% and c by 0.33%.", "The r²SCAN+rVV10 gap changes by −49 meV when squeezed and by +45 meV when stretched, so dE/d ln V is 2.34 eV and dE/dP is −48.1 meV per GPa.", "The gap stays direct, so the least direct gap has nearly the same slope.", "The remaining notes are on the crystal's structure and ground state.", "The crystal's relaxation began in space group Pmm2 with 8 atoms in the primitive cell, and ended within 0.03 Å of the higher symmetry of space group P4/mmm."]}, "run_times": {"this_property": ["r²SCAN+rVV10 relaxation in a fixed cell, 6 runs (8 atoms, 144 k-points): from 5 s (2 steps) to 19 s (4 steps) on 16 vCPUs, summing to 59 s.", "r²SCAN+rVV10 single point with band energies, 3 runs (8 atoms, 36 k-points, bands at 36 k-points): 13 to 14 s each on 4 vCPUs (Intel Xeon), summing to 40 s.", "Together these used 18 vCPU-minutes."]}}